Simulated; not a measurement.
{"material": "amorphous Er₁O₀.₉₁N₀.₃₉ on monolayer MoSe₂", "family": "amorphous insulators on monolayer channels", "design": {"channel": "MoSe2", "host": "Er", "guest": null, "share": 0.3, "nitrogen": 0.3}, "what": "one periodic stack of amorphous Er₁O₀.₉₁N₀.₃₉ and monolayer MoSe₂, with two interfaces", "formula": "Er51Mo12H8N21O49Se24", "method": "A stack is periodic, with one perfect trigonal prismatic sheet of 12 formula units between the two faces of a film of the insulator. The film was melted and quenched alone by the learned potential PET-MAD, with every mass set to 25 u, and four hydrogens on each face, which extra anions balance (two H₂O in an oxide). Restraints kept it within 21 Å, the anions apart, and each hydrogen on an anion near its face. That potential, with D3's dispersion, laid the sheet on the film and set the stack's height. Then r²SCAN+rVV10 relaxed its atoms for up to about eight steps at Γ, and r²SCAN at one other k-point lined up the sheet and the film's middle by the potentials at their atoms. The insulator's edges are medians over 6 cells of the glass alone, which PET-MAD quenched and r²SCAN relaxed. They are from PBE0 with 1/ε∞ of exact exchange, in one snapshot of PET-MAD's zero-point and 300 K vibrations. The sheet is cut from the 2H crystal, as r²SCAN+rVV10 relaxes that. Its edges are the free sheet's in HSE06, each moved as spin–orbit coupling moves r²SCAN's. The code is our DFT code, but for the crystal, the spin–orbit shifts and the glass's ε∞, which are VASP's.", "check_against_measurements": {"summary": "This method failed its check, against 20 barriers for holes by photoemission on MoS₂ and WS₂ of one or more layers. A change of insulator was 1.31 eV off (root mean square), where 0.5 was allowed and predicting no change gives 1.28. The values were 1.0 eV off, and the worst, one each of TiO₂ and ZnO, 2.5 eV. Three changes of channel on silica were 0.95 eV off, against 0.57. Six conduction edges by internal photoemission were from 0.4 eV too low to 1.4 eV too high. These figures are from before hydrogen was tethered to the anions in the melt. The channel's gap, which the barrier for electrons subtracts, is unchecked, as are the density, the permittivity and the bonds.", "properties": {}}, "known_limit": "Where our DFT code holds a lanthanide's 4f shell in the core, it uses pslibrary's PAW files with an added f projector. That projector was set by agreement with VASP, so a repeat in VASP isn't wholly independent.", "caveats": ["The barriers rest on the dipoles of the film's faces, which the potential and the assumed amount of hydrogen set, and the standard errors leave that out. The potential feels no long-range field, and nothing keeps a film unpolarised. So a stack's barriers are for the film's middle, between faces whose own can differ by 2 eV. An insulator that is grown on a sheet may meet it quite differently, and its screening of the sheet's gap isn't included.", "A stack has a gap if r²SCAN gives it over 0.3 eV at its one k-point. The others are averaged in, and the mean is unsound if they are the majority.", "The learned potential treated Er as Y. DFT has Er with its 4f shell in the core, so the edges leave out any 4f levels.", "By our own rule, a cell is partly crystallised if its cations' strongest Bragg peak is over half a perfect crystal's. Glassy ones have 0.15 to 0.4 of it, and some lie between.", "The hybrid's gaps of these glasses can miss those of real films by about 2 eV either way. Silica's is 9.9 eV against a measured 8.9 (Afanas'ev and Stesmans, 2000).", "The quick quench leaves defects in some films, such as molecules of water, or silicon with under four anions."], "this_stack": {"electron_barrier_ev": null, "hole_barrier_ev": null, "r2scan_gap_at_one_k_point_ev": 0.078}, "mean_of_all_stacks": {"electron_barrier_ev": null, "hole_barrier_ev": null, "percent_with_a_gap": 25.0}, "partly_crystallised": false, "strongest_bragg_peak_of_the_cations": 0.304, "closest_pair_across_without_hydrogen": {"atoms": "Se–Er", "angstrom": 3.0}, "hydrogens_on_no_anion": 0, "oxygens_with_two_or_more_hydrogens": 0, "quench_ps": 15.0, "structure_from_learned_potential": {"lattice_angstrom": [[11.46, 0.0, 0.0], [-5.73, 9.924, 0.0], [0.0, 0.0, 25.779]], "sites_fractional": [["Mo", 0.1631, 0.6699, 0.0673], ["Se", 0.8318, 0.3383, 0.004], ["Se", 0.8302, 0.338, 0.1324], ["Mo", 0.3334, 0.0058, 0.0663], ["Se", 0.9963, 0.6679, 0.0037], ["Se", 0.9982, 0.6722, 0.132], ["Mo", 0.1665, 0.1759, 0.0677], ["Se", 0.8263, 0.8382, 0.0052], ["Se", 0.8311, 0.8368, 0.1329], ["Mo", 0.3306, 0.5049, 0.0679], ["Se", 0.9963, 0.1704, 0.0058], ["Se", 0.9988, 0.1725, 0.133], ["Mo", 0.4986, 0.8393, 0.0678], ["Se", 0.1635, 0.5032, 0.0033], ["Se", 0.1648, 0.5057, 0.1326], ["Mo", 0.4973, 0.3384, 0.0676], ["Se", 0.1654, 0.0069, 0.0035], ["Se", 0.1632, 0.0057, 0.1281], ["Mo", 0.6627, 0.6709, 0.0687], ["Se", 0.3314, 0.3396, 0.0029], ["Se", 0.3319, 0.3397, 0.1324], ["Mo", 0.8295, 0.0044, 0.0696], ["Se", 0.4975, 0.6722, 0.0036], ["Se", 0.4965, 0.6721, 0.1322], ["Mo", 0.6643, 0.1713, 0.0679], ["Se", 0.3315, 0.8373, 0.0029], ["Se", 0.329, 0.8371, 0.1306], ["Mo", 0.8302, 0.5044, 0.0682], ["Se", 0.4997, 0.1731, 0.0027], ["Se", 0.4969, 0.171, 0.1315], ["Mo", 0.9948, 0.8355, 0.0669], ["Se", 0.6647, 0.506, 0.0037], ["Se", 0.663, 0.5037, 0.1327], ["Mo", 0.998, 0.339, 0.0687], ["Se", 0.6652, 0.005, 0.0038], ["Se", 0.663, 0.0051, 0.133], ["Er", 0.015, 0.9218, 0.7582], ["Er", 0.3227, 0.5679, 0.7123], ["Er", 0.0384, 0.0128, 0.508], ["O", 0.7682, 0.8698, 0.302], ["Er", 0.743, 0.9763, 0.7656], ["Er", 0.1517, 0.6919, 0.6404], ["O", 0.8136, 0.5587, 0.2847], ["O", 0.0474, 0.9692, 0.2496], ["N", 0.5832, 0.9883, 0.7144], ["N", 0.4489, 0.8046, 0.5367], ["O", 0.5823, 0.7468, 0.4483], ["O", 0.8994, 0.2183, 0.6569], ["O", 0.3252, 0.0299, 0.3716], ["O", 0.2565, 0.7744, 0.8711], ["O", 0.105, 0.8646, 0.4898], ["O", 0.8435, 0.8107, 0.4913], ["Er", 0.5059, 0.886, 0.434], ["O", 0.328, 0.65, 0.6368], ["O", 0.7988, 0.2141, 0.5239], ["Er", 0.3943, 0.3141, 0.5397], ["Er", 0.9363, 0.6956, 0.5333], ["Er", 0.1155, 0.2554, 0.6337], ["O", 0.9326, 0.155, 0.7828], ["Er", 0.8595, 0.0925, 0.3185], ["Er", 0.9241, 0.4611, 0.3205], ["O", 0.225, 0.1917, 0.486], ["O", 0.2868, 0.797, 0.4453], ["O", 0.0846, 0.2109, 0.3157], ["Er", 0.1615, 0.6358, 0.8042], ["N", 0.7044, 0.5218, 0.7916], ["O", 0.6314, 0.0938, 0.6077], ["O", 0.4891, 0.516, 0.6961], ["O", 0.4767, 0.533, 0.5656], ["Er", 0.6089, 0.5087, 0.626], ["Er", 0.1897, 0.0956, 0.3261], ["O", 0.0134, 0.2212, 0.8851], ["Er", 0.5071, 0.8721, 0.6282], ["O", 0.4625, 0.8589, 0.348], ["Er", 0.2284, 0.0207, 0.6217], ["Er", 0.6373, 0.7408, 0.5337], ["O", 0.8872, 0.2732, 0.3578], ["Er", 0.4551, 0.5286, 0.4201], ["Er", 0.4574, 0.877, 0.8402], ["Er", 0.8178, 0.0918, 0.5875], ["O", 0.3214, 0.2997, 0.379], ["Er", 0.6065, 0.4554, 0.3077], ["O", 0.5835, 0.3402, 0.5807], ["O", 0.2873, 0.477, 0.4749], ["Er", 0.1792, 0.916, 0.8598], ["O", 0.1225, 0.6389, 0.5509], ["N", 0.7043, 0.0235, 0.8507], ["Er", 0.8567, 0.2618, 0.8389], ["Er", 0.3537, 0.2798, 0.7122], ["O", 0.8536, 0.5041, 0.4948], ["Er", 0.2436, 0.72, 0.312], ["N", 0.1877, 0.3348, 0.7159], ["O", 0.2045, 0.0408, 0.7058], ["O", 0.373, 0.8828, 0.2554], ["Er", 0.7374, 0.5061, 0.4251], ["N", 0.32, 0.8986, 0.6431], ["O", 0.782, 0.6266, 0.684], ["Er", 0.9935, 0.3409, 0.7296], ["Er", 0.4553, 0.2125, 0.4165], ["O", 0.76, 0.6629, 0.5783], ["N", 0.6439, 0.3348, 0.3711], ["N", 0.7056, 0.8774, 0.6007], ["Er", 0.2869, 0.8587, 0.5271], ["N", 0.025, 0.7416, 0.7972], ["Er", 0.1353, 0.8465, 0.4044], ["O", 0.7015, 0.1154, 0.2719], ["O", 0.5673, 0.1045, 0.456], ["Er", 0.4923, 0.0473, 0.308], ["Er", 0.1793, 0.5792, 0.4264], ["O", 0.8324, 0.8865, 0.7115], ["O", 0.3043, 0.2508, 0.6209], ["O", 0.0182, 0.3753, 0.4537], ["Er", 0.5738, 0.2987, 0.8004], ["O", 0.534, 0.4015, 0.4658], ["Er", 0.6643, 0.6583, 0.7485], ["O", 0.0454, 0.8147, 0.6066], ["O", 0.3777, 0.3081, 0.7951], ["N", 0.3666, 0.1372, 0.2672], ["Er", 0.9722, 0.4158, 0.5286], ["O", 0.3945, 0.0183, 0.8144], ["Er", 0.3799, 0.9757, 0.7287], ["N", 0.7922, 0.3211, 0.7598], ["Er", 0.1637, 0.2647, 0.8111], ["O", 0.5046, 0.2063, 0.7175], ["N", 0.6602, 0.6224, 0.3698], ["O", 0.6979, 0.308, 0.8725], ["Er", 0.2409, 0.4258, 0.3027], ["N", 0.0465, 0.6278, 0.3764], ["N", 0.3788, 0.725, 0.7764], ["O", 0.1174, 0.3841, 0.5744], ["Er", 0.5588, 0.7306, 0.3198], ["O", 0.0094, 0.0515, 0.5925], ["Er", 0.9103, 0.783, 0.3031], ["Er", 0.3112, 0.5782, 0.5551], ["O", 0.3616, 0.0809, 0.5456], ["Er", 0.9127, 0.9873, 0.872], ["N", 0.4625, 0.5356, 0.2719], ["O", 0.7254, 0.002, 0.3921], ["O", 0.9454, 0.0956, 0.4578], ["O", 0.0739, 0.4188, 0.814], ["O", 0.1324, 0.8316, 0.2965], ["Er", 0.1427, 0.2752, 0.4326], ["Er", 0.8784, 0.5511, 0.7399], ["N", 0.0019, 0.9235, 0.3728], ["Er", 0.5877, 0.1754, 0.5415], ["N", 0.9811, 0.8457, 0.9047], ["Er", 0.6791, 0.1924, 0.6868], ["N", 0.1015, 0.0497, 0.8257], ["N", 0.7939, 0.8189, 0.8133], ["Er", 0.8392, 0.6722, 0.8514], ["O", 0.1191, 0.5173, 0.2805], ["Er", 0.8617, 0.8356, 0.6341], ["Er", 0.2324, 0.9373, 0.2272], ["Er", 0.8035, 0.8646, 0.4137], ["N", 0.086, 0.5679, 0.7134], ["Er", 0.8033, 0.1938, 0.4339], ["N", 0.3197, 0.5755, 0.3664], ["H", 0.3937, 0.2016, 0.2361], ["H", 0.4707, 0.5391, 0.2321], ["H", 0.6906, 0.0913, 0.2356], ["H", 0.0141, 0.0111, 0.2261], ["H", 0.6611, 0.2805, 0.9069], ["H", 0.0495, 0.2654, 0.9178], ["H", 0.9842, 0.822, 0.9424], ["H", 0.6841, 0.0292, 0.8893]]}, "structure_after_r2scan": {"lattice_angstrom": [[11.46, 0.0, 0.0], [-5.73, 9.924, 0.0], [0.0, 0.0, 25.779]], "sites_fractional": [["Mo", 0.1196, 0.6496, 0.0733], ["Se", 0.7879, 0.3173, 0.0096], ["Se", 0.7878, 0.3176, 0.1388], ["Mo", 0.2888, 0.9842, 0.0733], ["Se", 0.953, 0.6488, 0.0091], ["Se", 0.9543, 0.6508, 0.1383], ["Mo", 0.1225, 0.1529, 0.0741], ["Se", 0.787, 0.8173, 0.0091], ["Se", 0.7882, 0.8167, 0.1385], ["Mo", 0.2877, 0.4844, 0.0741], ["Se", 0.9541, 0.1502, 0.01], ["Se", 0.9544, 0.1508, 0.1387], ["Mo", 0.4548, 0.8178, 0.0741], ["Se", 0.1208, 0.4831, 0.0093], ["Se", 0.1209, 0.4847, 0.1384], ["Mo", 0.4535, 0.317, 0.0741], ["Se", 0.1223, 0.986, 0.0093], ["Se", 0.1201, 0.9834, 0.1364], ["Mo", 0.6209, 0.6512, 0.0742], ["Se", 0.2881, 0.3184, 0.0094], ["Se", 0.288, 0.3186, 0.139], ["Mo", 0.7874, 0.983, 0.0742], ["Se", 0.4544, 0.6511, 0.0096], ["Se", 0.4543, 0.6512, 0.1387], ["Mo", 0.6218, 0.1503, 0.0741], ["Se", 0.2877, 0.8169, 0.0089], ["Se", 0.2855, 0.8151, 0.1376], ["Mo", 0.7874, 0.4837, 0.0742], ["Se", 0.4556, 0.1514, 0.0093], ["Se", 0.455, 0.1505, 0.1383], ["Mo", 0.9534, 0.8161, 0.0731], ["Se", 0.6207, 0.484, 0.0098], ["Se", 0.6207, 0.4839, 0.1386], ["Mo", 0.9543, 0.3177, 0.0743], ["Se", 0.6213, 0.9838, 0.0096], ["Se", 0.6214, 0.9837, 0.1387], ["Er", 0.0307, 0.9218, 0.7475], ["Er", 0.331, 0.5607, 0.7032], ["Er", 0.0475, 0.0192, 0.5013], ["O", 0.7837, 0.8774, 0.3149], ["Er", 0.7678, 0.9798, 0.7551], ["Er", 0.1655, 0.6999, 0.6357], ["O", 0.8361, 0.5736, 0.2933], ["O", 0.0615, 0.9893, 0.2613], ["N", 0.5839, 0.9882, 0.7179], ["N", 0.4634, 0.8091, 0.5351], ["O", 0.593, 0.7536, 0.4465], ["O", 0.9034, 0.2161, 0.6538], ["O", 0.339, 0.0394, 0.3761], ["O", 0.2875, 0.791, 0.8548], ["O", 0.122, 0.8739, 0.4916], ["O", 0.8543, 0.8171, 0.4903], ["Er", 0.5227, 0.8979, 0.4375], ["O", 0.3402, 0.6613, 0.6332], ["O", 0.8131, 0.2286, 0.5258], ["Er", 0.4016, 0.3179, 0.539], ["Er", 0.9506, 0.7075, 0.532], ["Er", 0.1166, 0.2504, 0.6294], ["O", 0.9423, 0.1636, 0.7751], ["Er", 0.8678, 0.1024, 0.3271], ["Er", 0.9483, 0.477, 0.3259], ["O", 0.2345, 0.1992, 0.4845], ["O", 0.3061, 0.8093, 0.4475], ["O", 0.0974, 0.2251, 0.3349], ["Er", 0.18, 0.6367, 0.7945], ["N", 0.7172, 0.5241, 0.7886], ["O", 0.6408, 0.0951, 0.6064], ["O", 0.4942, 0.5105, 0.6902], ["O", 0.4876, 0.5389, 0.5648], ["Er", 0.6212, 0.5173, 0.6225], ["Er", 0.2026, 0.1077, 0.3358], ["O", 0.0185, 0.2162, 0.8775], ["Er", 0.5161, 0.8747, 0.6234], ["O", 0.4735, 0.8673, 0.3513], ["Er", 0.2287, 0.0226, 0.6127], ["Er", 0.6468, 0.7439, 0.5321], ["O", 0.8865, 0.2816, 0.3607], ["Er", 0.4668, 0.5316, 0.4232], ["Er", 0.4803, 0.8938, 0.8136], ["Er", 0.8245, 0.0941, 0.5847], ["O", 0.3408, 0.3128, 0.3826], ["Er", 0.6291, 0.4726, 0.3147], ["O", 0.5898, 0.3457, 0.5803], ["O", 0.3013, 0.4838, 0.4762], ["Er", 0.1954, 0.9163, 0.846], ["O", 0.1416, 0.6477, 0.5487], ["N", 0.7161, 0.0195, 0.8384], ["Er", 0.8628, 0.2577, 0.829], ["Er", 0.3623, 0.2831, 0.7039], ["O", 0.8716, 0.5164, 0.4955], ["Er", 0.2598, 0.728, 0.3144], ["N", 0.1925, 0.332, 0.7099], ["O", 0.2183, 0.0467, 0.6964], ["O", 0.3837, 0.8997, 0.2587], ["Er", 0.7415, 0.5098, 0.4308], ["N", 0.3301, 0.9079, 0.6321], ["O", 0.7878, 0.6412, 0.6836], ["Er", 0.0037, 0.3495, 0.7232], ["Er", 0.4681, 0.2215, 0.4203], ["O", 0.7698, 0.667, 0.5748], ["N", 0.6503, 0.3459, 0.3754], ["N", 0.7118, 0.8792, 0.5983], ["Er", 0.3042, 0.8682, 0.5279], ["N", 0.041, 0.7441, 0.7905], ["Er", 0.1575, 0.8549, 0.4076], ["O", 0.704, 0.1032, 0.2785], ["O", 0.5849, 0.1159, 0.458], ["Er", 0.5004, 0.0536, 0.3139], ["Er", 0.2035, 0.5942, 0.43], ["O", 0.8797, 0.9314, 0.7008], ["O", 0.303, 0.2487, 0.6155], ["O", 0.0356, 0.3908, 0.4543], ["Er", 0.5867, 0.3046, 0.791], ["O", 0.5445, 0.408, 0.4687], ["Er", 0.6573, 0.6442, 0.7476], ["O", 0.0506, 0.8129, 0.6063], ["O", 0.3886, 0.3122, 0.7857], ["N", 0.3734, 0.1475, 0.2756], ["Er", 0.9881, 0.4269, 0.5287], ["O", 0.3915, 0.0205, 0.7986], ["Er", 0.3854, 0.9994, 0.7151], ["N", 0.8021, 0.3281, 0.7524], ["Er", 0.1724, 0.2667, 0.8], ["O", 0.519, 0.2171, 0.7079], ["N", 0.6758, 0.6286, 0.3759], ["O", 0.6936, 0.2868, 0.8619], ["Er", 0.2614, 0.436, 0.3102], ["N", 0.0815, 0.6426, 0.3773], ["N", 0.3943, 0.7029, 0.7682], ["O", 0.1306, 0.3931, 0.5751], ["Er", 0.5703, 0.7381, 0.3289], ["O", 0.0155, 0.0505, 0.5856], ["Er", 0.9299, 0.7961, 0.3107], ["Er", 0.3229, 0.5831, 0.5543], ["O", 0.3774, 0.0928, 0.5413], ["Er", 0.9319, 0.9931, 0.8585], ["N", 0.4807, 0.5504, 0.2791], ["O", 0.7385, 0.0113, 0.3974], ["O", 0.9585, 0.1145, 0.4581], ["O", 0.0816, 0.4214, 0.8065], ["O", 0.144, 0.838, 0.2996], ["Er", 0.1537, 0.287, 0.4325], ["Er", 0.8885, 0.5571, 0.7342], ["N", 0.0201, 0.9289, 0.3807], ["Er", 0.6002, 0.1855, 0.5428], ["N", 0.9976, 0.8586, 0.8976], ["Er", 0.69, 0.1898, 0.685], ["N", 0.1127, 0.0524, 0.8128], ["N", 0.8128, 0.8222, 0.7997], ["Er", 0.861, 0.6866, 0.8411], ["O", 0.1383, 0.5227, 0.286], ["Er", 0.8704, 0.8411, 0.6293], ["Er", 0.2437, 0.9556, 0.235], ["Er", 0.8095, 0.8644, 0.4133], ["N", 0.0942, 0.5724, 0.708], ["Er", 0.8181, 0.2034, 0.4378], ["N", 0.3391, 0.5854, 0.3702], ["H", 0.4034, 0.2165, 0.246], ["H", 0.4971, 0.5503, 0.24], ["H", 0.6816, 0.0581, 0.2453], ["H", 0.028, 0.0344, 0.2396], ["H", 0.6502, 0.2431, 0.8939], ["H", 0.0595, 0.2631, 0.9092], ["H", 0.9806, 0.8138, 0.9331], ["H", 0.6877, 0.0035, 0.8769]]}, "definitions": "The barrier for holes is the channel's valence edge less the insulator's, and that for electrons is the insulator's conduction edge less the channel's. By our own rule, the glass's valence edge passes over one filled level for every 20 anions, which in oxides usually puts it 0.2 to 0.7 eV under the highest, and with nitrogen can put it further. Its conduction edge passes over up to as many empty levels that are spread over fewer than ten atoms.", "notes_on_the_results": {"why_null": "Most of this design's stacks have no gap, so charge can cross their interfaces and pin the line-up. The mean barriers are left null, as are those of each stack with no gap."}, "run_times": ["r²SCAN and HSE06 on the channel in our DFT code, 2 runs (3 to 12 atoms): 10 to 58 s each on 16 vCPUs (AMD EPYC).", "melt, quench and vibrations of the glass with PET-MAD, 6 runs (99 atoms): 1,935 to 2,659 s each on 4 vCPUs (AMD EPYC).", "r²SCAN relaxation of the glass in our DFT code, 6 runs (99 atoms): 198 to 2,080 s each on 16 vCPUs (AMD EPYC, Intel Xeon).", "levels of the glass in our DFT code, once with HSE06 and twice with dielectric-dependent PBE0, 6 runs (99 atoms): 238 to 650 s each on 16 vCPUs (AMD EPYC, Intel Xeon).", "melt and quench of the film with PET-MAD, 16 runs (129 atoms): 1,368 to 2,570 s each on 4 vCPUs (AMD EPYC, Intel Xeon).", "relaxation of the sheet on the film with PET-MAD and D3, 16 runs (165 atoms): 214 to 756 s each on 4 vCPUs (AMD EPYC).", "r²SCAN+rVV10 relaxation of the stack in our DFT code, 16 runs (165 atoms): 118 to 369 s each on 16 vCPUs (AMD EPYC, Intel Xeon)."]}